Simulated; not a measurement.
{"step": "PF2* → PF* + F*", "face": "RuAl(100)", "about": "Part of a network of reactions for the thermal atomic layer deposition of RuAl on itself. The slab was cut from the crystal at rev-vdW-DF2's lattice (a = 2.993 Å), and is 8.8 Å thick, with its lowest 57% of atoms held and Al outermost. In rev-vdW-DF2 it had the lowest surface energy of 8 endings of 5 low-index faces that aren't polar, each in its smallest cell, at chemical potentials midway between those of the film's equilibria with its two neighbouring solids. In rev-vdW-DF2's tests of this slab with Cl, CO and an adatom, a finer k-mesh than the energies' moved an energy of adsorption by up to 0.02 eV (0.9%), a wider cell (where the site was the same) by 0.02 eV (0.9%), and more held layers by 0.02 eV (1.2%), where the percentages are of those energies' mean size.", "method": "Plane-wave PAW DFT in our DFT code. rev-vdW-DF2 made the structures and vibrations, from starts that learned potentials proposed, and r²SCAN+rVV10, optB88-vdW and RPBE are single points on those structures. optB88-vdW is close kin to rev-vdW-DF2, so their agreement shows little, and RPBE has no dispersion, so it binds large fragments too weakly. A star marks what is adsorbed. Each fragment is alone in its cell on a clean face, where a film that grows is crowded and rough. Energies are electronic, with no zero-point energy unless they say so. The slab is Al48Ru36, with its lowest 48 atoms held, in a cell of 1.07 nm² by 25 Å, with a dipole correction. Its k-mesh is 2×2 shifted for structures and 3×3 for energies, which are extrapolated from a Gaussian smearing of 0.2 eV. Each energy had a search for lower electronic states. rev-vdW-DF2's also tested for a magnet, and the other methods have spin only where it found one. Wavenumbers are with the slab held still, so by the reduced mass the stretch of a bond to one of its atoms is too low, by up to about half where that atom is much the lighter. Reactants and products are each at their lowest found, and apart, from runs that aren't among those timed here. Atoms count as bonded within 1.22 times the sum of their covalent radii plus 0.1 Å, and hollows of different stacking aren't told apart.", "search": "The learned potential PET-MAD began 18 scans and 40 guesses with the bonds half made, and refined the lowest, which it also tried at 24 other places. Another learned potential climbed from 32 copies of the lowest tops. DFT tried 1 of the lowest paths, and a lower one may exist. Moves between sites and conformers are taken to be faster than the step. One calculator jumped between all these structures, which is the likely cause of any warning on its trajectory's energy.", "known_errors": ["Against 15 barriers of small molecules on Ru, Rh, Ir and NiAl, derived from measurements (three are those of functionals that match molecular beams, one of them RPBE), the mean absolute error was 0.41 eV (46% of the mean size) in rev-vdW-DF2, 0.50 (55%) in r²SCAN+rVV10, 0.35 (39%) in optB88-vdW and 0.16 (18%) in RPBE. On average rev-vdW-DF2 put the 7 from the gas 0.56 eV (77%) too low, the 5 splittings on the surface 0.29 eV (31%) too low and the 3 recombinations 0.28 eV (22%) too high. In rev-vdW-DF2, 29 differences between them of over 0.2 eV (0.87 on average) were 58% off, and 86% had the right sign. So rev-vdW-DF2 missed our pass mark (0.2 eV and 25%, with differences under 50% off and 85% right in sign). RPBE met it. Trends between faces are barely tested. No measured case had a halogen, a precursor or a large ligand, or was on Mo or a silicide.", "A random 162 steps were searched again on PET-MAD alone, about three times as hard and from another seed. In rev-vdW-DF2 its top was over 0.1 eV lower (about 14% of a typical barrier) in 24, and that much higher in 11. Only 10 of the lower ones were converged saddles that lead to the products, and those were at most 0.5 eV lower.", "As a test of the program alone, VASP made r²SCAN+rVV10 single points on the same structures for 1099 steps of smaller fragments without spin. Its barriers differed from our DFT code's by a mean 0.004 eV (0.6% of their mean size), and by at most 0.03."], "outcome": "The top is a saddle that was converged on DFT's forces, with a negative curvature along its mode. DFT relaxations from its two sides gave the structures before and after it. Those could stop at 0.05 eV/Å, so either may be a shelf and no true minimum.", "top_above_the_reactants_eV": {"rev-vdW-DF2": 0.16, "r²SCAN+rVV10": 0.2, "optB88-vdW": 0.16, "RPBE": 0.21, "range": "0.05 eV, 27% of their mean size (0.04 eV without RPBE)"}, "reaction_energy_eV": {"rev-vdW-DF2": -1.56, "r²SCAN+rVV10": -1.49, "optB88-vdW": -1.61, "RPBE": -1.7, "range": "0.21 eV, 13% of their mean size (0.12 eV without RPBE)", "signs": "agree"}, "rates": {"about": "By transition-state theory, at kT/h over the highest in free energy of the top and the two sides, with no tunnelling, diffusion or count of equivalent paths. Where two fragments meet, a constant is per site, and is to be multiplied by both coverages. The adsorbate's atoms vibrate harmonically on a rigid slab, with imaginary modes and those under 50 cm⁻¹ raised to that, which understates the entropy of what is loosely bound.", "°C": [200, 300, 400], "forward": {"rev-vdW-DF2_zero_point_change_to_the_top_eV": -0.02, "rev-vdW-DF2_prefactor_over_the_top_at_300_°C_per_s": "2.1e+12", "log10_rate_constant_per_s": {"rev-vdW-DF2": [10.8, 11.1, 11.3], "r²SCAN+rVV10": [10.4, 10.7, 11.0], "optB88-vdW": [10.8, 11.1, 11.3], "RPBE": [10.2, 10.6, 10.9], "range": [0.6, 0.5, 0.4], "range_without_RPBE": [0.4, 0.4, 0.3]}}, "backward": {"rev-vdW-DF2_zero_point_change_to_the_top_eV": 0.01, "rev-vdW-DF2_prefactor_over_the_top_at_300_°C_per_s": "8.2e+11", "log10_rate_constant_per_s": {"rev-vdW-DF2": [-6.5, -3.3, -1.1], "r²SCAN+rVV10": [-6.1, -3.0, -0.8], "optB88-vdW": [-7.0, -3.8, -1.4], "RPBE": [-8.6, -5.0, -2.5], "range": [2.5, 2.0, 1.7], "range_without_RPBE": [0.9, 0.8, 0.6]}}}, "in_rev-vdW-DF2": {"apart": {"PF2*": "P to 2 Al", "F*": "F to 1 Al", "PF*": "P to 4 Al"}, "along_the_path": {"before": {"eV_against_the_top_on_the_structures_mesh": -0.15, "parting_F1–P2_Å": 1.63, "bonded": "P to 2 Al"}, "top": {"eV_against_the_top_on_the_structures_mesh": 0.0, "parting_F1–P2_Å": 1.75, "bonded": "F to 1 Al; P to 2 Al"}, "after": {"eV_against_the_top_on_the_structures_mesh": -2.73, "parting_F1–P2_Å": 3.34, "bonded": "F to 1 Al (×2); P to 2 Al and 1 Ru"}}, "at_the_top": {"bonds_to_the_slab_Å": {"F1–Al(s)": [2.42], "P2–Al(s)": [2.36, 2.47]}, "own_bonds_Å": {"F1–P2": 1.75, "P2–F3": 1.64}, "bader_charge_e": -1.21, "bader_charges_e": {"F1": -0.84, "P2": 0.42, "F3": -0.79}, "work_function_eV": {"clean": 3.36, "with_it": 4.17}, "largest_move_of_a_slab_atom_Å": 0.15, "wavenumbers_cm-1": "72i 69 113 156 162 325 349 477 695", "structure_Å": "F1 0.00 0.00 2.17; P2 0.65 1.60 1.91; F3 0.89 1.79 3.52; Al(s) 0.40 -1.11 0.05; Al(s) -0.44 2.94 0.15; Al(s) 2.13 1.30 0.10"}}, "notes": ["Past the top further bonds part, to give 2 F* + P*, so the path doesn't end at the equation's products, and any backward rate follows only from detailed balance."], "run_times": ["a search for a fragment's poses with the learned potential PET-MAD (87 atoms): 642 s on 16 vCPUs (Intel Xeon).", "a search for a step's saddles with the learned potential PET-MAD (87 atoms): 1,102 s on 16 vCPUs (Intel Xeon).", "rev-vdW-DF2 search for a saddle and its ends in our DFT code, with the learned potential PET-MAD choosing the steps, 2 runs (87 atoms): 213 to 467 s each on 16 vCPUs (AMD EPYC).", "rev-vdW-DF2 relaxation of a slab in our DFT code (84 atoms): 28 s on 16 vCPUs (AMD EPYC).", "rev-vdW-DF2 single point on a slab in our DFT code, with a search for lower electronic states, 3 runs (84 to 87 atoms): 19 to 358 s each on 16 vCPUs (AMD EPYC, Intel Xeon).", "r²SCAN+rVV10 single point on a slab in our DFT code, with a search for lower electronic states, 2 runs (84 to 87 atoms): 89 to 451 s each on 16 vCPUs (AMD EPYC, Intel Xeon).", "optB88-vdW single point on a slab in our DFT code, with a search for lower electronic states, 2 runs (84 to 87 atoms): 42 to 47 s each on 16 vCPUs (AMD EPYC, Intel Xeon).", "RPBE single point on a slab in our DFT code, with a search for lower electronic states, 2 runs (84 to 87 atoms): 21 to 29 s each on 16 vCPUs (AMD EPYC).", "searches for saddles and their ends with a learned potential, and not DFT (87 atoms): 17 s on one shared H100.", "rev-vdW-DF2 force constants of an adsorbate by finite differences in our DFT code (87 atoms): 270 s on 16 vCPUs (AMD EPYC)."]}